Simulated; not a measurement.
{"formula": "RbNdHgTe3", "space_group": "Cmcm", "property": "effective masses", "method": {"name": "r²SCAN+rVV10 without spin–orbit coupling or phonons, as the bare bands' conductivity masses, averaged over each edge's carriers at 300 K", "program": "Our DFT code and BoltzTraP2 26.3.1", "known_error": "We have no test with 4f electrons in the core, and in our tests against HSE06 with spin–orbit coupling, r²SCAN's mean masses were 8% off for the electrons of 12 semiconductors and 13% off for the holes of nine, which were mostly too light."}, "notes": ["A carrier's mass is the harmonic mean over directions.", "The distance to the next band is the least at one k-point, among the states within 0.1 eV of the edge.", "Spin–orbit coupling on its heavy atoms can change the masses markedly.", "Real 4f levels, which are left out, can lie within the gap, and then take the place of a band edge.", "The remaining notes are on the crystal's structure and ground state.", "Nd is calculated as trivalent, with its 4f electrons held in the core, so their moment and levels are left out. Its PAW file is pslibrary's, regenerated with an added f projector that was set by agreement with VASP.", "The gap in r²SCAN+rVV10 is typically 20 to 30% too narrow, by our tests.", "With spin–orbit coupling a gap in r²SCAN+rVV10 is usually too narrow, so it needn't be nearer the real one than the gap without.", "The ground state's values with spin–orbit coupling are our DFT code's without it, plus the changes that VASP finds in r²SCAN, since our DFT code can't add it with our PAW files that hold 4f electrons in the core."], "caution": "The crystal's structure or ground state is in some doubt; see the notes after the results.", "structure": {"cell": {"a": 4.549, "b": 15.953, "c": 11.922}, "sites": [["Rb", "4c", 0, 0.2472, 0.25], ["Nd", "4a", 0, 0, 0], ["Hg", "4c", 0, 0.5407, 0.25], ["Te", "4c", 0, 0.9266, 0.25], ["Te", "8f", 0, 0.3651, 0.5518]], "relaxed_in": "r²SCAN+rVV10", "starting_structure": "a calculated one, made by putting other elements into a structure from the Materials Project or the Crystallography Open Database and relaxing it with the learned potential PET-OMat"}, "values": {"electron_mass_mₑ": 0.27, "electron_masses_by_direction_mₑ": {"along a": 0.2, "along c": 0.31, "along b": 0.36}, "electron_density_of_states_mass_mₑ": 0.26, "effective_density_of_conduction_states_at_300_K_per_cm3": 3.3e+18, "conduction_bottom_at": "Γ", "distance_to_the_next_conduction_band_eV": 0.54, "hole_mass_mₑ": 0.44, "hole_masses_by_direction_mₑ": {"along a": 0.18, "along c": 1.4, "along b": 1.5}, "hole_density_of_states_mass_mₑ": 0.66, "effective_density_of_valence_states_at_300_K_per_cm3": 1.3e+19, "valence_top_at": "Γ", "distance_to_the_next_valence_band_eV": 0.09}, "ground_state": {"method": "r²SCAN+rVV10", "program": "our DFT code", "energy_above_hull_meV_per_atom": 0, "magnetic_order_without_4f_moments": "none"}, "notes_on_the_results": {"notes": ["The remaining notes are on the crystal's structure and ground state.", "The ground state's band edges weren't searched for again with spin–orbit coupling, so its gap with that may be too wide."]}, "run_times": {"this_property": ["Our DFT code, r²SCAN+rVV10 single point with band energies, 6 runs (12 atoms, 24 k-points): from 12 s (bands at 247 k-points) to 35 s (bands at 320 k-points) on 16 vCPUs, summing to 2.1 min.", "BoltzTraP2, band interpolation and Boltzmann transport (12 atoms, 6 bands, 613 irreducible k-points): 14 s on 4 vCPUs (AMD EPYC).", "Together these used 35 vCPU-minutes."]}}